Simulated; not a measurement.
{"formula": "NiRhP", "space_group": "P4/nmm", "property": "core-level shift in X-ray photoemission", "of": {"line": "P 2p", "reference": "CoP, in space group 62"}, "method": {"name": "r²SCAN without spin–orbit coupling, with a core electron lifted to the Fermi level on one atom in a supercell of 48 atoms, and the valence electrons relaxed (ΔSCF). Our own script subtracts the reference crystal's result", "program": "VASP 6.6.1", "known_error": "In our tests on 43 lines of metals it missed the measured shifts by 0.3 eV on average, and Pd's and Pt's in intermetallics were about 0.6 too high."}, "notes": ["A positive shift is a higher binding energy than the reference's. The initial-state part is from the level's depth in the ground state, and the screening part is positive where the hole is screened less well than in the reference. Satellites, vibrations and surfaces are left out.", "The level's depth is from the crystal's own cell, and the screening part from two runs of the supercell with the same settings, with the hole and without. There the hole's atom is a species of its own, and the others may have softer PAW files.", "The reference was calculated at its measured structure."], "values": {"binding_energy_from_the_fermi_level_eV": 129.94, "binding_energy_shift_eV": 0.44, "initial_state_part_eV": 0.16, "screening_part_eV": 0.28, "counted_from": "the Fermi level", "reference_counted_from": "the Fermi level"}, "structure": {"origin_choice": 2, "cell": {"a": 3.491, "c": 5.833}, "sites": [["Ni", "2a", 0.75, 0.25, 0], ["Rh", "2c", 0.25, 0.25, 0.3682], ["P", "2c", 0.25, 0.25, 0.753]], "relaxed_in": "r²SCAN", "starting_structure": "a calculated one from the Materials Project"}, "ground_state": {"method": "r²SCAN", "program": "our DFT code", "energy_above_hull_meV_per_atom": 0, "magnetic_order": "none"}, "run_times": {"this_property": ["VASP, r²SCAN ground state with its core levels, 2 runs: 93 s (6 atoms, 1,210 k-points) and 2.0 min (8 atoms, 924 k-points) on 16 vCPUs (AMD EPYC).", "VASP, r²SCAN ΔSCF core-level binding energy from a ground state and a core-hole run, 2 runs: 5.2 min (48 atoms, 75 k-points) and 20 min (64 atoms, 3×3×3 k-mesh) on 16 vCPUs.", "Together these used 7.7 vCPU-hours.", "Its runs, timed or not, include those on its reference."]}}